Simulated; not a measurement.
{"formula": "Cu2ZnIn2S5", "space_group": "Cm", "property": "Raman spectrum", "method": {"name": "harmonic modes at Γ, from force constants, Born charges and Raman tensors by perturbation theory in r²SCAN, with Placzek's formula for a powder's areas at 532 nm and 300 K, off resonance", "program": "The DFT code, with our own scripts for the modes, their symmetries and their areas", "known_error": "In our tests on 40 insulators, half of 110 measured Raman lines were met within 1.4%, and nine in ten within 7%."}, "notes": ["Strongest means of largest area. Widths aren't calculated, and a narrow line may stand taller.", "Only a few kinds of bond are examined in naming a mode's motion, so it may also stretch others.", "Polar modes are given at their transverse frequencies, with only the Raman area that is scattered within about 15 cm⁻¹ of those. Their longitudinal and oblique waves scatter at other frequencies, and are left out of the lines, the total and the shares.", "Copper's filled 3d levels lie too high in r²SCAN, which often makes the gap far too narrow, so the electrons' response may be several times too large.", "Stability away from Γ wasn't calculated.", "The remaining notes are on the crystal's structure and ground state.", "r²SCAN puts Cu's and Ag's filled d levels too high, so such a compound's gap is typically 0.6 to 1.1 eV too narrow, and can close."], "caution": "Some of these results are doubtful; see the notes after them.", "values": {"lines_allowed_by_symmetry": 27, "strongest_line_cm-1": null, "strongest_line_percent_of_area": null, "strongest_line_efficiency_1e-9_per_cm_per_sr": null, "total_efficiency_1e-9_per_cm_per_sr": null, "lines": [{"frequency_cm-1": 51, "symmetry": "A″", "area_percent_of_strongest": null, "kinetic_energy_and_motion": "In 71%, S 18%"}, {"frequency_cm-1": 56, "symmetry": "A″", "area_percent_of_strongest": null, "kinetic_energy_and_motion": "Cu 67%, S 24%"}, {"frequency_cm-1": 67, "symmetry": "A″", "area_percent_of_strongest": null, "kinetic_energy_and_motion": "Cu 48%, In 36%, S 16%"}, {"frequency_cm-1": 77, "symmetry": "A′", "area_percent_of_strongest": null, "kinetic_energy_and_motion": "In 36%, Cu 30%, Zn 20%"}, {"frequency_cm-1": 77, "symmetry": "A″", "area_percent_of_strongest": null, "kinetic_energy_and_motion": "Zn 51%, In 19%, S 16%"}, {"frequency_cm-1": 77, "symmetry": "A′", "area_percent_of_strongest": null, "kinetic_energy_and_motion": "Cu 44%, In 42%"}, {"frequency_cm-1": 85, "symmetry": "A′", "area_percent_of_strongest": null, "kinetic_energy_and_motion": "Cu 54%, In 31%"}, {"frequency_cm-1": 92, "symmetry": "A′", "area_percent_of_strongest": null, "kinetic_energy_and_motion": "Cu 54%, In 18%, Zn 18%"}, {"frequency_cm-1": 123, "symmetry": "A′", "area_percent_of_strongest": null, "kinetic_energy_and_motion": "In 48%, Cu 38%"}, {"frequency_cm-1": 133, "symmetry": "A′", "area_percent_of_strongest": null, "kinetic_energy_and_motion": "Zn 30%, Cu 29%, In 29%"}, {"frequency_cm-1": 141, "symmetry": "A′", "area_percent_of_strongest": null, "kinetic_energy_and_motion": "Cu 57%, In 21%, Zn 16%"}, {"frequency_cm-1": 156, "symmetry": "A′", "area_percent_of_strongest": null, "kinetic_energy_and_motion": "Zn 41%, Cu 29%, In 20%"}, {"frequency_cm-1": 234, "symmetry": "A′", "area_percent_of_strongest": null, "kinetic_energy_and_motion": "S 75%; stretches Cu–S"}, {"frequency_cm-1": 236, "symmetry": "A″", "area_percent_of_strongest": null, "kinetic_energy_and_motion": "S 72%, Cu 22%; stretches Cu–S"}, {"frequency_cm-1": 245, "symmetry": "A″", "area_percent_of_strongest": null, "kinetic_energy_and_motion": "S 76%, Cu 21%; stretches Cu–S"}, {"frequency_cm-1": 251, "symmetry": "A′", "area_percent_of_strongest": null, "kinetic_energy_and_motion": "S 84%; stretches Cu–S"}, {"frequency_cm-1": 271, "symmetry": "A″", "area_percent_of_strongest": null, "kinetic_energy_and_motion": "S 79%; stretches Zn–S"}, {"frequency_cm-1": 271, "symmetry": "A′", "area_percent_of_strongest": null, "kinetic_energy_and_motion": "S 86%; stretches Cu–S and Zn–S"}, {"frequency_cm-1": 282, "symmetry": "A′", "area_percent_of_strongest": null, "kinetic_energy_and_motion": "S 85%"}, {"frequency_cm-1": 293, "symmetry": "A″", "area_percent_of_strongest": null, "kinetic_energy_and_motion": "S 87%"}, {"frequency_cm-1": 296, "symmetry": "A′", "area_percent_of_strongest": null, "kinetic_energy_and_motion": "S 89%"}, {"frequency_cm-1": 301, "symmetry": "A″", "area_percent_of_strongest": null, "kinetic_energy_and_motion": "S 85%"}, {"frequency_cm-1": 303, "symmetry": "A′", "area_percent_of_strongest": null, "kinetic_energy_and_motion": "S 98%"}, {"frequency_cm-1": 309, "symmetry": "A′", "area_percent_of_strongest": null, "kinetic_energy_and_motion": "S 80%; stretches Zn–S"}, {"frequency_cm-1": 328, "symmetry": "A′", "area_percent_of_strongest": null, "kinetic_energy_and_motion": "S 88%"}, {"frequency_cm-1": 332, "symmetry": "A′", "area_percent_of_strongest": null, "kinetic_energy_and_motion": "S 87%"}, {"frequency_cm-1": 351, "symmetry": "A′", "area_percent_of_strongest": null, "kinetic_energy_and_motion": "S 85%"}], "optical_modes_by_where_symmetry_allows_them": {"Raman and infrared": "18A′ + 9A″"}, "mean_electronic_permittivity": 8.13}, "structure": {"cell": {"a": 20.263, "b": 3.91, "c": 5.477, "beta": 105.68}, "sites": [["Cu", "2a", 0, 0, 0], ["Cu", "2a", 0.1998, 0, 0.2017], ["Zn", "2a", 0.4062, 0, 0.4154], ["In", "2a", 0.5965, 0, 0.6031], ["In", "2a", 0.8025, 0, 0.8183], ["S", "2a", 0.1005, 0, 0.3269], ["S", "2a", 0.3004, 0, 0.5311], ["S", "2a", 0.4963, 0, 0.7749], ["S", "2a", 0.7001, 0, 0.98], ["S", "2a", 0.9073, 0, 0.1755]], "relaxed_in": "r²SCAN", "starting_structure": "a calculated one from the Materials Project"}, "ground_state": {"method": "r²SCAN", "program": "dft", "energy_above_hull_meV_per_atom": 12, "magnetic_order": "none"}, "notes_on_the_results": {"notes": ["In r²SCAN the least direct gap is only 0.32 eV, under our limit of 0.7 eV, below which a response of third order depends strongly on the gap, and may not be converged. So the lines' areas are unsettled, and nothing that rests on them counts as a value.", "By the unsettled areas, the line of largest area, at 303 cm⁻¹ and of symmetry A′, has an efficiency of 16195 × 10⁻⁹ per cm and steradian, and 37% of the area of all the transverse lines. Together, they have 44296 × 10⁻⁹ per cm and steradian.", "In the vibration at 303 cm⁻¹, with the largest move of an atom taken as 0.1 Å, the first-order changes of length include −0.02 to +0.05 Å for Cu–S (2.29 to 2.33 Å long, and changing most at 2.33), 0.00 to +0.06 Å for Zn–S (2.29 to 2.39 Å long, and changing most at 2.39) and −0.07 to −0.03 Å for In–S (2.46 to 2.51 Å long, and changing most at 2.50).", "For the three strongest lines by the unsettled areas, the sites with at least 15% of the kinetic energy are: S2 (45%) and S4 (21%) in the A′ line at 303 cm⁻¹; S3 (52%) in the A′ line at 309 cm⁻¹; S5 (46%) and S4 (25%) in the A′ line at 332 cm⁻¹. An element's sites are numbered in the structure's order.", "With a least direct gap of only 0.32 eV in r²SCAN, the Raman strengths are rough, and in our test a gap of 1.2 eV gave ZnO the wrong strongest line. They grow fast as a gap narrows, so any error in the gap shows in them, and a laser of 2.33 eV that is near the real gap, or above it, gives other strengths, by resonance."]}, "run_times": {"this_property": ["r²SCAN DFPT Γ-point phonons, permittivity and Born charges with their ground state (10 atoms, 192 k-points, further k-points of its own for the field's response): 1.8 min on 16 vCPUs (AMD EPYC).", "r²SCAN DFPT Raman tensors and χ⁽²⁾ with their ground state (10 atoms, 60 k-points, 384-point k-mesh for the density and further k-points of its own for the field's response): 10 min on 16 vCPUs (AMD EPYC).", "Together these used 3.2 vCPU-hours."]}}